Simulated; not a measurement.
{"formula": "CsGdZnTeSe2", "space_group": "Cmcm", "property": "magnetic ground state among collinear orders", "method": {"name": "r²SCAN+rVV10", "program": "dft", "known_error": "On compounds whose moments are Gd's in our tests, it told rightly whether a magnet has a net moment or is an antiferromagnet in 74 of 88, and gave a net moment to 14 of the 68 antiferromagnets. Its competing phases and elements may have used any of our builds. Put on one zero, their energies agreed within 0.13 meV per atom in nine of ten, but about one magnetic run in fifty ended in another state."}, "notes": ["The moments are spins alone, and a site's is that within a sphere whose radius is about 0.4 of its atom's shortest bond.", "The values with spin–orbit coupling rest on a further run, with no atom moved and the spins started along c. All the others leave it out.", "The gap in r²SCAN+rVV10 is typically 20 to 30% too narrow, by our tests.", "With spin–orbit coupling a gap in r²SCAN+rVV10 is usually too narrow, so it needn't be nearer the real one than the gap without."], "caution": "Some of these results are doubtful; see the notes after them.", "structure": {"cell": {"a": 4.238, "b": 16.511, "c": 11.43}, "sites": [["Cs", "4c", 0, 0.238, 0.25], ["Gd", "4a", 0, 0, 0], ["Zn", "4c", 0, 0.5303, 0.25], ["Te", "4c", 0, 0.9279, 0.25], ["Se", "8f", 0, 0.3905, 0.5697]], "relaxed_in": "r²SCAN+rVV10", "starting_structure": "a calculated one from the Open Quantum Materials Database"}, "values": {"magnetic_order": "antiferromagnetic", "kind_of_order_is_decided_in_this_method": true, "net_moment_μB_per_formula_unit": 0.0, "site_moments_μB": {"Gd": [6.99, -6.99]}, "with_spin_orbit": {"sizes_of_spin_moments_μB": {"Gd": 6.96}}, "without_it_on_the_same_k_points": {"sizes_of_spin_moments_μB": {"Gd": 6.99}}, "list_of_orders": [{"order": "the ground state's order (spins opposed in all of the Gd–Gd pairs at 4.24 Å, all at 5.71 Å and half at 8.52 Å)", "energy_meV_per_magnetic_atom": -2.6}, {"order": "spins opposed in all of the Gd–Gd pairs at 4.24 Å, half at 5.71 Å and half at 8.52 Å", "energy_meV_per_magnetic_atom": -1.9}, {"order": "spins opposed in all of the Gd–Gd pairs at 4.24 Å, none at 5.71 Å and half at 8.52 Å", "energy_meV_per_magnetic_atom": -1.4}, {"order": "spins opposed in none of the Gd–Gd pairs at 4.24 Å, all at 5.71 Å and none at 8.52 Å", "energy_meV_per_magnetic_atom": -1.2}, {"order": "parallel spins", "energy_meV_per_magnetic_atom": 0}]}, "ground_state": {"method": "r²SCAN+rVV10", "program": "dft", "energy_above_hull_meV_per_atom": 18}, "notes_on_the_results": {"notes": ["By their coarse meshes of k-points, the list's energies can be several meV off.", "Spins are opposed in all of the Gd–Gd pairs at 4.24 Å and in all at 5.71 Å. The spins form alternating (112) layers, 3.3 Å apart.", "This is the lowest state found from nine collinear starts. The list's distances and energies, per Gd, are from rougher runs with fewer k-points, on the structure relaxed from parallel spins. With the full k-points, and relaxed only where that promised a gain, this state lies 2.3 meV per Gd below parallel spins. Relaxing this order promised next to no gain, so its structure is the one to which the parallel start relaxed. The list leaves out further states, from −1.2 up.", "The ground state's band edges weren't searched for again with spin–orbit coupling, so its gap with that may be too wide."]}}